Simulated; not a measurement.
{"subject": "A step of wet etching: the Si–H bond of SiH₂(SiH₃)–H, attacked in water by H₂O₂ with F⁻, as an oxidant, with 3 further water molecules", "context": "The cluster is a free molecule that stands for one site of silicon, with no lattice to hold it. The etchant is met in buffered HF with H₂O₂. Clusters and etchants are crossed systematically, so this needn't be a workable etch, and one step's rate isn't a film's etch rate.", "cluster_smiles": "[SiH3][SiH2:1][H:2]", "etchant_smiles": "[OH:3][OH:4].[F-]", "numbered_atoms": "1 is the centre, 2 leaves it, and 3 or an atom like it attacks, and parts from 4. Protons on N, O, S and halogens are free to move, so the names are of the starting forms.", "total_charge": -1, "method": {"search": "A learned potential (OrbMol-v2), with a correction for the solvent that we fitted to DFT, searched at random for the complexes, intermediates and saddles, with protons passing directly or by way of the other molecules. It kept only paths on which the named etchant breaks the named bond, though a water may bind the centre too, and which leave the cluster's other bonds whole. So an attack by another of the molecules, on another bond or on a capping group may be faster. Most of that search ran on a quicker network that we taught to copy the potential, which then refined the lowest. All structures are closed shells, so no path by way of radicals, or of the solid's own electrons and holes, was searched.", "structures_and_vibrations": "B3LYP-D4 in PySCF, in a C-PCM continuum of water with SMD's radii (but at least 2 Å for metals), then converged the lowest candidates, followed each saddle downhill to both its ends by relaxations in short steps, and gave the vibrations, by differences of its forces. Its basis is def2-SVP on H to F, and def2-TZVP on heavier atoms without the main groups' f functions, with diffuse functions on N, chalcogens and halogens. Every structure, vibration and energy here is from DFT or beyond. ", "energies": "Final energies are single points by PySCF, in the def2-TZVPD basis with density fitting, in SMD's continuum of water at 25 °C, with SMD18's radii for Br and I and at least 2 Å for each metal. Elements past Kr have def2's scalar-relativistic core potentials, and there is no other relativity, no spin–orbit coupling and no counterpoise correction. The second continuum is C-PCM, with 1.2 times the van der Waals radii (1.32 Å for H, and at least 2.4 Å for metals) and no surface tensions. The values in a vacuum are on the same structures. There most ions with two or more negative charges don't bind their last electrons, which only the basis holds in. CCSD(T) is a composite estimate of its basis limit in a vacuum, with ωB97M-V's solvation energy added: Hartree–Fock in quadruple zeta, MP2's correlation extrapolated from triple and quadruple zeta (both by PySCF), and Psi4's DLPNO-CCSD(T) less its local MP2 in triple zeta, with its normal cut-offs, but for a tight one on pairs and looser ones on triples. The bases are jun-cc-pV(n+d)Z for H, B to F and Al to Cl, cc-pwCVnZ for the d block, and aug-cc-pwCVnZ less its highest diffuse shell for the heavier p block, with core potentials from Cu on. The d block's outer cores and the heavier p block's d shells are correlated, and other cores are frozen. On 14 small reactions of ours, the local approximation was 0.014 eV (0.6% of their mean size) from canonical CCSD(T) on average, and at most 0.04 eV (3%), and bound every complex a little too weakly.", "charges_and_bond_orders": "Charges, Wiberg's bond orders (both in intrinsic atomic orbitals) and frontier levels are ωB97M-V's in SMD. Atoms are numbered by their lines in that point's own structure, and angles are in degrees.", "free_energies": "A free energy adds to each method's energy the zero-point and thermal terms of a rigid rotor and harmonic oscillator, with Grimme's free-rotor entropy for soft modes, at 1 mol/L. Each state is the lowest arrangement that was found for it, with no symmetry number or entropy of conformers, so values are for one bond. Changes of conformer and of hydrogen bonds, the moves of protons away from an intermediate's centre or within the reactants' and products' complexes, and a metal's uptake of water are all taken to be fast.", "barriers_and_rates": "The barrier is the largest rise in free energy along the path, from the separate reactants, their complex, or any intermediate that is reached before that rise's top. B3LYP-D4, with estimated thermal terms, judges which minima off the path are so reached. But where such a minimum seemed deep enough to raise the barrier, and its way in lay within about 30 kJ/mol of that top, ωB97M-V at 25 °C settles it for all methods. Every method's barrier is along the path that is lowest by ωB97M-V, which needn't be its own lowest. Rates are Eyring's, with no tunnelling or recrossing. The continuum is that of pure water at 25 °C at every temperature, which is a rough stand-in for a hot or concentrated bath, and its own entropy is counted in the energy. Bringing molecules together costs a gas's entropy here, so a barrier from the separate reactants probably grows too fast with temperature, by roughly 15 kJ/mol in 100 K, and these rates give no reliable activation energy."}, "known_errors": "These calculations missed their check against measurements, in every method. On 31 measured rates of molecules in water, ωB97M-V's barriers are 13 kJ/mol (17%) off on average, which is over a hundredfold in rate. It orders 49 of 53 clearly different pairs of molecules' rates rightly, but its differences are about as far off as the measured ones are large. Against 19 etch rates of Si, Ge and their compounds, each taken as one site's barrier, it's 27 kJ/mol (30%) off, and orders only 16 of 21 clear pairs rightly, so it doesn't predict selectivities. Its 22 activation energies are 30 kJ/mol (51%) too low on average. No molecule tested an oxidation, fluoride's attack on Si, or any bond of Si or Ge but Si–O, and nothing tested HfO₂, ZrO₂, a low-k film or any III–V compound but AlN. For Si–Si and Si–H bonds, ωB97M-V's barriers are 4 kJ/mol (5%) off on average against five etch rates of silicon, in baths with no oxidant. In our oxidations by peroxides, ωB97M-V is on average 14 kJ/mol (about 12% of the barrier) above CCSD(T) at 100 highest saddles whose O–O is over 1.7 Å, by up to 49, but on average level with it at 292 shorter ones. So a barrier with a long O–O is probably too high, and its choice between two mechanisms with unlike O–O lengths is unreliable. The products' complex is the lowest oxidised form that was found, which may lie further steps beyond the last saddle. In our own tests, three new searches in place of the one, with an earlier and less thorough way of following them up, moved 102 barriers by 4 kJ/mol (6%) on average, 13 of them by over 10, and by at most 26. Converging and vibrating the structures again in a triple-zeta basis on every atom moved 21 smaller cases' barriers by 1.2 kJ/mol (1.4%) on average, and by at most 4. The forces leave out the grid's response. Adding it, on a finer grid, moved 34 structures' free energies by 0.3 kJ/mol on average (0.4% of a typical barrier), and by at most 3.", "separate_reactants": {"about": "The zero of every level is the cluster alone at 1 mol/L, and the etchant together with its waters at 1 mol/L, each in the continuum. That leaves out the coming together of F⁻ and H₂O₂ from a dilute bath, whose free energy is −6 kJ/mol by ωB97M-V at 1 mol/L, from three waters round each. The etchant's waters are arranged as in a further search, for forms with fewer hydrogen bonds, whose softer vibrations lower the free energy. ", "cluster": {"centre": "Si2", "centre's_charge": 0.39, "centre's_neighbours": [{"atoms": "Si2–H6", "group": "H, which leaves", "length_ang": 1.487, "bond_order": 0.96, "charge": -0.13}, {"atoms": "Si2–Si1", "group": "SiH₃", "length_ang": 2.348, "bond_order": 1.01, "charge": 0.39, "angle_from_the_leaving_atom": 110}, {"atoms": "Si2–H7", "group": "H", "length_ang": 1.487, "bond_order": 0.96, "charge": -0.13, "angle_from_the_leaving_atom": 109}, {"atoms": "Si2–H8", "group": "H", "length_ang": 1.487, "bond_order": 0.96, "charge": -0.13, "angle_from_the_leaving_atom": 109}], "highest_filled_eV": -10.248, "lowest_empty_eV": 1.155}, "etchant_with_its_waters": {"molecules": "H₂O₂ + F⁻ + 3 H₂O", "highest_filled_eV": -10.671, "imaginary_modes_counted_as_real_per_cm": ["10i"]}}, "mechanism": "oxidation in several steps", "lowest_path_found": [{"point": "the reactants' complex", "molecules": "Si₂H₆ + H₂O₂ + F⁻ + 3 H₂O", "free_energy_at_25_C_kJ_per_mol": {"ωB97M-V": 40.2, "PBE0-D3(BJ)": 41.1, "r²SCAN-D4": 37.1, "LC-ωPBE-D3(BJ)": 43.9, "CCSD(T)": 44.5, "ωB97M-V in C-PCM": 40.0}, "energy_without_thermal_terms_by_ωB97M-V_kJ_per_mol": -27.9, "centre": "Si2", "centre's_charge": 0.39, "centre's_neighbours": [{"atoms": "Si2–H3", "group": "H, which leaves", "length_ang": 1.483, "bond_order": 0.96, "charge": -0.13}, {"atoms": "Si2–Si1", "group": "SiH₃", "length_ang": 2.347, "bond_order": 1.01, "charge": 0.4, "angle_from_the_leaving_atom": 112}, {"atoms": "Si2–H13", "group": "H", "length_ang": 1.493, "bond_order": 0.94, "charge": -0.15, "angle_from_the_leaving_atom": 107}, {"atoms": "Si2–H14", "group": "H", "length_ang": 1.484, "bond_order": 0.96, "charge": -0.13, "angle_from_the_leaving_atom": 110}]}, {"point": "saddle 1", "what": "Between the two ends of its descents, Si2–F6 forms.", "unstable_mode_per_cm": "78i", "that_mode_mostly_changes": ["Si2–F6"], "free_energy_at_25_C_kJ_per_mol": {"ωB97M-V": 72.6, "PBE0-D3(BJ)": 76.0, "r²SCAN-D4": 73.5, "LC-ωPBE-D3(BJ)": 78.2, "CCSD(T)": 82.7, "ωB97M-V in C-PCM": 71.1}, "energy_without_thermal_terms_by_ωB97M-V_kJ_per_mol": 4.4, "centre": "Si2", "centre's_charge": 0.46, "centre's_neighbours": [{"atoms": "Si2–H3", "group": "H, which leaves", "length_ang": 1.532, "bond_order": 0.84, "charge": -0.24}, {"atoms": "Si2–Si1", "group": "SiH₃", "length_ang": 2.339, "bond_order": 1.0, "charge": 0.38, "angle_from_the_leaving_atom": 102}, {"atoms": "Si2–F6", "group": "F", "length_ang": 2.261, "bond_order": 0.14, "charge": -0.72, "hydrogen_bonds_accepted": 1, "angle_from_the_leaving_atom": 178}, {"atoms": "Si2–H13", "group": "H", "length_ang": 1.48, "bond_order": 0.94, "charge": -0.15, "angle_from_the_leaving_atom": 99}, {"atoms": "Si2–H14", "group": "H", "length_ang": 1.484, "bond_order": 0.95, "charge": -0.14, "angle_from_the_leaving_atom": 100}]}, {"point": "intermediate 1", "what": "an adduct", "molecules": "Si₂H₆F⁻ + H₂O₂ + 3 H₂O", "free_energy_at_25_C_kJ_per_mol": {"ωB97M-V": 70.3, "PBE0-D3(BJ)": 72.3, "r²SCAN-D4": 68.1, "LC-ωPBE-D3(BJ)": 78.9, "CCSD(T)": 79.1, "ωB97M-V in C-PCM": 63.0}, "energy_without_thermal_terms_by_ωB97M-V_kJ_per_mol": -0.8, "centre": "Si2", "centre's_charge": 0.49, "centre's_neighbours": [{"atoms": "Si2–H3", "group": "H, which leaves", "length_ang": 1.548, "bond_order": 0.81, "charge": -0.26}, {"atoms": "Si2–Si1", "group": "SiH₃", "length_ang": 2.343, "bond_order": 0.98, "charge": 0.38, "angle_from_the_leaving_atom": 100}, {"atoms": "Si2–F6", "group": "F", "length_ang": 2.089, "bond_order": 0.2, "charge": -0.7, "hydrogen_bonds_accepted": 1, "angle_from_the_leaving_atom": 179}, {"atoms": "Si2–H13", "group": "H", "length_ang": 1.485, "bond_order": 0.94, "charge": -0.16, "angle_from_the_leaving_atom": 96}, {"atoms": "Si2–H14", "group": "H", "length_ang": 1.485, "bond_order": 0.94, "charge": -0.16, "angle_from_the_leaving_atom": 97}], "imaginary_modes_counted_as_real_per_cm": ["29i"]}, {"point": "saddle 2", "what": "Between the two ends of its descents, H3–O5 forms, Si2–H3 breaks, O4–O5 breaks and H22 moves from O9 to O4.", "unstable_mode_per_cm": "718i", "that_mode_mostly_changes": ["H3–O5", "Si2–H3", "O4–O5"], "free_energy_at_25_C_kJ_per_mol": {"ωB97M-V": 143.4, "PBE0-D3(BJ)": 125.1, "r²SCAN-D4": 93.2, "LC-ωPBE-D3(BJ)": 167.9, "CCSD(T)": 138.4, "ωB97M-V in C-PCM": 136.4}, "energy_without_thermal_terms_by_ωB97M-V_kJ_per_mol": 81.9, "centre": "Si2", "centre's_charge": 0.65, "centre's_neighbours": [{"atoms": "Si2–H3", "group": "H, which leaves", "length_ang": 1.644, "bond_order": 0.61, "charge": -0.22}, {"atoms": "Si2–Si1", "group": "SiH₃", "length_ang": 2.35, "bond_order": 0.95, "charge": 0.31, "angle_from_the_leaving_atom": 83}, {"atoms": "Si2–F6", "group": "F", "length_ang": 1.768, "bond_order": 0.36, "charge": -0.71, "hydrogen_bonds_accepted": 0, "angle_from_the_leaving_atom": 179}, {"atoms": "Si2–H13", "group": "H", "length_ang": 1.497, "bond_order": 0.9, "charge": -0.19, "angle_from_the_leaving_atom": 89}, {"atoms": "Si2–H14", "group": "H", "length_ang": 1.497, "bond_order": 0.9, "charge": -0.2, "angle_from_the_leaving_atom": 89}], "other_changing_bonds": [{"atoms": "H3–O5", "length_ang": 1.703, "bond_order": 0.16}, {"atoms": "O4–O5", "length_ang": 1.667, "bond_order": 0.79}], "other_imaginary_modes_counted_as_real_per_cm": ["10i"]}, {"point": "the products' complex", "molecules": "Si₂H₆O + F⁻ + 4 H₂O", "free_energy_at_25_C_kJ_per_mol": {"ωB97M-V": -375.6, "PBE0-D3(BJ)": -375.1, "r²SCAN-D4": -379.1, "LC-ωPBE-D3(BJ)": -373.0, "CCSD(T)": -384.1, "ωB97M-V in C-PCM": -380.0}, "energy_without_thermal_terms_by_ωB97M-V_kJ_per_mol": -455.4, "centre": "Si2", "centre's_charge": 0.87, "centre's_neighbours": [{"atoms": "Si2–H3", "group": "H(O), which leaves", "length_ang": 2.977, "bond_order": 0, "charge": 0.38}, {"atoms": "Si2–Si1", "group": "SiH₃", "length_ang": 2.354, "bond_order": 0.96, "charge": 0.32}, {"atoms": "Si2–O5", "group": "OH", "length_ang": 1.656, "bond_order": 0.77, "charge": -0.93, "hydrogen_bonds_accepted": 0}, {"atoms": "Si2–H13", "group": "H", "length_ang": 1.486, "bond_order": 0.93, "charge": -0.16}, {"atoms": "Si2–H14", "group": "H", "length_ang": 1.491, "bond_order": 0.9, "charge": -0.18}]}], "barrier": {"at_25_C_kJ_per_mol": {"ωB97M-V": 143.4, "PBE0-D3(BJ)": 125.1, "r²SCAN-D4": 93.2, "LC-ωPBE-D3(BJ)": 167.9, "CCSD(T)": 138.4, "ωB97M-V in C-PCM": 136.4}, "range_over_the_methods_kJ_per_mol": 74.7, "that_range_as_percent_of_ωB97M-V's_barrier": 52, "by_ωB97M-V_it_runs": "from the separate reactants to saddle 2", "its_parts_by_ωB97M-V_kJ_per_mol": {"energy_in_a_vacuum": 59.6, "the_continuum": 22.3, "zero_point_energy": 4.6, "thermal_enthalpy": -4.4, "minus_T_times_entropy": 61.3}, "the_same_rise_by_the_structures'_B3LYP-D4_kJ_per_mol": 136.8}, "rates": [{"celsius": 25, "barrier_by_ωB97M-V_kJ_per_mol": 143.4, "log10_of_the_rate_per_second_with_1_mol_per_L_of_etchant_with_its_parts_together": {"ωB97M-V": -12.3, "PBE0-D3(BJ)": -9.1, "r²SCAN-D4": -3.5, "LC-ωPBE-D3(BJ)": -16.6, "CCSD(T)": -11.5, "ωB97M-V in C-PCM": -11.1}}, {"celsius": 80, "barrier_by_ωB97M-V_kJ_per_mol": 154.1, "log10_of_the_rate_per_second_with_1_mol_per_L_of_etchant_with_its_parts_together": {"ωB97M-V": -9.9, "PBE0-D3(BJ)": -7.2, "r²SCAN-D4": -2.5, "LC-ωPBE-D3(BJ)": -13.5, "CCSD(T)": -9.2, "ωB97M-V in C-PCM": -8.9}}], "another_path": {"mechanism": "oxidation in several steps", "points": ["the reactants' complex", {"point": "saddle 3", "what": "Between the two ends of its descents, Si2–O5 forms, H16 moves from O9 to F6 and H22 moves from O5 to O9.", "unstable_mode_per_cm": "140i", "that_mode_mostly_changes": ["Si2–O5", "O5–H22", "O9–H16", "F6–H16"], "free_energy_at_25_C_kJ_per_mol": {"ωB97M-V": 90.5, "PBE0-D3(BJ)": 84.2, "r²SCAN-D4": 75.8, "LC-ωPBE-D3(BJ)": 94.4, "CCSD(T)": 100.0, "ωB97M-V in C-PCM": 83.8}, "energy_without_thermal_terms_by_ωB97M-V_kJ_per_mol": 30.3, "note": "By ωB97M-V, with the thermal terms, it lies under a neighbouring minimum, and so is no barrier from that side.", "centre": "Si2", "centre's_charge": 0.46, "centre's_neighbours": [{"atoms": "Si2–H3", "group": "H, which leaves", "length_ang": 1.486, "bond_order": 0.94, "charge": -0.16}, {"atoms": "Si2–Si1", "group": "SiH₃", "length_ang": 2.349, "bond_order": 0.98, "charge": 0.35, "angle_from_the_leaving_atom": 119}, {"atoms": "Si2–O5", "group": "O(O)", "length_ang": 2.225, "bond_order": 0.2, "charge": -0.51, "hydrogen_bonds_accepted": 2, "angle_from_the_leaving_atom": 83}, {"atoms": "Si2–H13", "group": "H", "length_ang": 1.535, "bond_order": 0.84, "charge": -0.24, "angle_from_the_leaving_atom": 98}, {"atoms": "Si2–H14", "group": "H", "length_ang": 1.486, "bond_order": 0.94, "charge": -0.16, "angle_from_the_leaving_atom": 116}], "other_changing_bonds": [{"atoms": "O5–H22", "length_ang": 1.434, "bond_order": 0.25}, {"atoms": "F6–H16", "length_ang": 1.098, "bond_order": 0.45}, {"atoms": "O9–H16", "length_ang": 1.259, "bond_order": 0.38}, {"atoms": "O9–H22", "length_ang": 1.063, "bond_order": 0.6}]}, {"point": "intermediate 2", "what": "an adduct", "molecules": "Si₂H₇O₂⁻ + HF + 3 H₂O", "free_energy_at_25_C_kJ_per_mol": {"ωB97M-V": 90.6, "PBE0-D3(BJ)": 85.2, "r²SCAN-D4": 80.5, "LC-ωPBE-D3(BJ)": 96.9, "CCSD(T)": 97.3, "ωB97M-V in C-PCM": 77.2}, "energy_without_thermal_terms_by_ωB97M-V_kJ_per_mol": 25.3, "centre": "Si2", "centre's_charge": 0.5, "centre's_neighbours": [{"atoms": "Si2–H3", "group": "H, which leaves", "length_ang": 1.492, "bond_order": 0.92, "charge": -0.17}, {"atoms": "Si2–Si1", "group": "SiH₃", "length_ang": 2.35, "bond_order": 0.98, "charge": 0.34, "angle_from_the_leaving_atom": 118}, {"atoms": "Si2–O4", "group": "O(O)", "length_ang": 2.04, "bond_order": 0.27, "charge": -0.52, "hydrogen_bonds_accepted": 2, "angle_from_the_leaving_atom": 86}, {"atoms": "Si2–H13", "group": "H", "length_ang": 1.497, "bond_order": 0.9, "charge": -0.18, "angle_from_the_leaving_atom": 121}, {"atoms": "Si2–H14", "group": "H", "length_ang": 1.55, "bond_order": 0.81, "charge": -0.27, "angle_from_the_leaving_atom": 96}]}, {"point": "saddle 4", "what": "Between the two ends of its descents, H3–O5 forms, Si2–H3 breaks, O4–O5 breaks and H15 moves from F6 to O4.", "unstable_mode_per_cm": "693i", "that_mode_mostly_changes": ["H3–O5", "F6–H15", "O4–H15", "O4–O5"], "free_energy_at_25_C_kJ_per_mol": {"ωB97M-V": 147.7, "PBE0-D3(BJ)": 126.8, "r²SCAN-D4": 93.0, "LC-ωPBE-D3(BJ)": 172.1, "CCSD(T)": 145.6, "ωB97M-V in C-PCM": 136.2}, "energy_without_thermal_terms_by_ωB97M-V_kJ_per_mol": 85.4, "centre": "Si2", "centre's_charge": 0.68, "centre's_neighbours": [{"atoms": "Si2–H3", "group": "H, which leaves", "length_ang": 1.567, "bond_order": 0.65, "charge": -0.14}, {"atoms": "Si2–Si1", "group": "SiH₃", "length_ang": 2.415, "bond_order": 0.87, "charge": 0.27, "angle_from_the_leaving_atom": 90}, {"atoms": "Si2–O5", "group": "O(O)", "length_ang": 1.808, "bond_order": 0.46, "charge": -0.56, "hydrogen_bonds_accepted": 1, "angle_from_the_leaving_atom": 62}, {"atoms": "Si2–H13", "group": "H", "length_ang": 1.494, "bond_order": 0.9, "charge": -0.19, "angle_from_the_leaving_atom": 123}, {"atoms": "Si2–H14", "group": "H", "length_ang": 1.495, "bond_order": 0.9, "charge": -0.2, "angle_from_the_leaving_atom": 123}], "other_changing_bonds": [{"atoms": "H3–O5", "length_ang": 1.759, "bond_order": 0.19}, {"atoms": "O4–O5", "length_ang": 1.682, "bond_order": 0.72}, {"atoms": "O4–H15", "length_ang": 1.135, "bond_order": 0.49}, {"atoms": "F6–H15", "length_ang": 1.223, "bond_order": 0.34}]}, "the products' complex"], "barrier_at_25_C_kJ_per_mol": {"ωB97M-V": 147.7, "PBE0-D3(BJ)": 126.8, "r²SCAN-D4": 93.0, "LC-ωPBE-D3(BJ)": 172.1, "CCSD(T)": 145.6, "ωB97M-V in C-PCM": 136.2}}, "net_reaction": {"about": "That bond's reaction with the neutral reagent, between separate molecules in the continuum with no explicit water, each at 1 mol/L but for water, which is pure. The path's own products may differ from these, as by taking up water. Against eight measured equilibria, ωB97M-V's net reactions are 28 kJ/mol (109%) too favourable for the four in which HF replaces a borate's OH, and 6 (47%) off on average for the rest.", "smiles": "OO + [SiH3][SiH3] >> O + O[SiH2][SiH3]", "free_energy_at_25_C_kJ_per_mol": {"ωB97M-V": -406.1, "PBE0-D3(BJ)": -399.2, "r²SCAN-D4": -401.0, "LC-ωPBE-D3(BJ)": -406.6, "CCSD(T)": -417.8, "ωB97M-V in C-PCM": -403.6}, "energy_without_thermal_terms_by_ωB97M-V_kJ_per_mol": -423.4}, "other_saddles_or_held_points": {"about": "These are the structures' own B3LYP-D4 energies, with no thermal terms, above the reactants' complex. None is on the paths above.", "list": [{"between": ["the reactants' complex", "the products' complex"], "is_a_saddle": true, "energy_kJ_per_mol": 107.2, "changing_bonds_ang": ["Si–H 1.58", "Si–O 1.82", "H–O 1.67", "O–O 1.72", "O–H 1.31", "F–H 1.06"]}]}, "starts_in_the_search": 7826, "series": ["Si–H, with H or SiH₃ on the centre, in which what changes is the number of SiH₃ groups on the centre", "Si(SiH₃)–H, with H or OH on the centre, in which what changes is the number of OH groups on the centre", "Si(SiH₃)–H, with H or F on the centre, in which what changes is the number of F groups on the centre", "SiH₂(SiH₃)–H with each etchant"], "structures_ang": {"the separate cluster": ["Si 0.959 0.636 -0.232", "Si -0.959 -0.636 0.233", "H 0.786 1.385 -1.506", "H 1.211 1.614 0.860", "H 2.148 -0.247 -0.360", "H -1.225 -1.594 -0.873", "H -0.777 -1.407 1.492", "H -2.143 0.249 0.387"], "the reactants' complex": ["Si -1.659 -1.349 1.674", "Si -1.235 0.956 1.542", "H -1.299 1.456 0.147", "O -1.171 -0.563 -2.390", "O -0.076 -1.472 -2.138", "F 0.849 -0.630 0.074", "O 0.189 1.682 -3.022", "O 1.830 1.564 -0.862", "O 2.349 -1.445 2.039", "H -1.846 -1.963 0.336", "H -0.572 -2.062 2.391", "H -2.914 -1.589 2.444", "H -2.276 1.696 2.315", "H 0.076 1.314 2.139", "H 1.460 0.733 -0.443", "H 0.266 -1.173 -1.236", "H -0.702 0.265 -2.691", "H 0.743 1.594 -3.813", "H 0.826 1.705 -2.259", "H 1.662 2.270 -0.221", "H 1.741 -1.841 2.681", "H 1.759 -1.148 1.294"], "saddle 1": ["Si -1.321 -0.583 -1.918", "Si -0.110 -1.718 -0.270", "H -1.231 -2.299 0.598", "O 1.884 1.776 0.332", "O 1.908 1.635 -1.104", "F 1.523 -0.796 -1.532", "O -2.247 0.014 1.857", "O -0.729 2.117 0.873", "O 3.331 -0.199 1.632", "H -1.012 -1.120 -3.272", "H -2.797 -0.718 -1.734", "H -1.028 0.875 -1.934", "H 0.605 -0.939 0.766", "H 0.564 -2.972 -0.689", "H 0.910 1.866 0.542", "H 1.757 0.633 -1.252", "H -2.021 -0.875 1.526", "H -3.174 0.140 1.600", "H -1.245 1.341 1.198", "H -1.152 2.358 0.034", "H 2.798 -1.007 1.586", "H 2.787 0.473 1.160"], "intermediate 1": ["Si 0.866 -3.441 -1.008", "Si 0.084 -1.470 -0.010", "H -1.207 -2.007 0.653", "O 1.880 1.948 0.825", "O 1.873 1.781 -0.609", "F 1.824 -0.721 -0.889", "O -2.321 0.048 2.050", "O -0.771 2.255 1.297", "O -0.612 2.676 -1.469", "H 0.996 -3.284 -2.484", "H 2.212 -3.814 -0.489", "H -0.021 -4.620 -0.780", "H 0.728 -0.997 1.242", "H -0.576 -0.451 -0.865", "H 0.908 2.008 1.051", "H 1.876 0.771 -0.726", "H -2.004 -0.751 1.583", "H -3.235 0.160 1.744", "H -1.312 1.465 1.530", "H -0.959 2.438 0.351", "H 0.314 2.398 -1.270", "H -0.544 3.608 -1.727"], "saddle 2": ["Si 2.198 0.112 1.130", "Si 0.735 -1.069 2.541", "H -0.399 -0.151 1.783", "O -2.526 1.221 -0.437", "O -1.499 0.585 0.711", "F 1.984 -2.029 3.345", "O 0.192 -0.358 -2.933", "O -1.078 -1.597 -0.853", "O -0.623 2.125 -2.136", "H 3.662 -0.168 1.249", "H 2.030 1.579 1.351", "H 1.836 -0.137 -0.295", "H 0.289 -0.483 3.843", "H 0.046 -2.299 2.037", "H -2.934 1.904 0.122", "H -1.316 -0.246 0.189", "H -0.072 0.571 -2.707", "H -0.217 -0.535 -3.794", "H -0.458 -2.209 -0.427", "H -0.587 -1.226 -1.630", "H 0.069 2.543 -1.602", "H -1.331 1.867 -1.486"], "the products' complex": ["Si -1.286 2.398 -1.602", "Si -1.907 1.755 0.576", "H 0.899 0.791 0.829", "O 1.805 0.730 0.458", "O -0.940 0.542 1.155", "F -0.883 -1.592 -0.162", "O 0.491 -3.201 1.344", "O 1.056 -0.834 -1.730", "O 2.632 -1.498 1.982", "H 0.108 2.914 -1.631", "H -2.191 3.470 -2.102", "H -1.371 1.245 -2.540", "H -1.756 2.902 1.507", "H -3.339 1.344 0.578", "H 1.652 0.260 -0.395", "H -0.944 -0.337 0.639", "H 0.773 -3.943 0.788", "H -0.054 -2.618 0.744", "H 0.675 -0.358 -2.484", "H 0.273 -1.147 -1.197", "H 1.907 -2.130 1.773", "H 2.398 -0.693 1.468"], "saddle 3": ["Si 1.928 1.764 -0.586", "Si -0.209 1.276 -1.429", "H -1.391 1.394 -0.535", "O -1.029 -1.564 -0.581", "O 0.074 -0.645 -0.344", "F -1.610 -0.515 3.213", "O -3.071 -0.522 0.948", "O 2.066 -1.897 -1.624", "O 0.468 -0.716 2.120", "H 2.866 1.962 -1.729", "H 1.876 3.063 0.147", "H 2.549 0.769 0.327", "H -0.362 2.606 -2.181", "H -0.350 0.351 -2.583", "H -1.771 -1.168 -0.056", "H -0.635 -0.626 2.722", "H -3.167 0.402 0.668", "H -2.620 -0.473 1.822", "H 1.323 -1.429 -1.149", "H 1.869 -1.772 -2.564", "H 0.882 -1.568 2.325", "H 0.313 -0.694 1.069"], "intermediate 2": ["Si 0.308 2.905 0.732", "Si -0.443 1.901 -1.255", "H -1.910 1.901 -1.526", "O -0.760 0.154 -0.250", "O -1.836 0.206 0.723", "F 0.854 -1.100 3.357", "O 0.861 -3.438 -0.279", "O -1.175 -2.138 -1.563", "O 1.255 -1.026 0.980", "H -0.299 4.254 0.930", "H 1.784 3.119 0.667", "H 0.049 2.130 1.983", "H 0.465 0.966 -1.992", "H -0.115 3.147 -2.116", "H 1.014 -1.078 2.346", "H -1.386 0.507 1.533", "H 0.139 -3.047 -0.834", "H 1.563 -3.672 -0.904", "H -1.052 -1.246 -1.127", "H -1.046 -1.976 -2.509", "H 0.508 -0.535 0.518", "H 1.219 -1.934 0.586"], "saddle 4": ["Si -3.609 2.181 0.138", "Si -1.537 1.165 -0.574", "H -0.850 1.625 0.757", "O 0.987 -0.142 -1.537", "O 0.202 0.731 -0.332", "F 3.247 0.164 -0.938", "O 3.564 -0.967 1.413", "O 0.389 -2.583 -0.597", "O 0.801 -1.141 1.687", "H -4.131 1.605 1.418", "H -4.729 2.041 -0.850", "H -3.484 3.651 0.394", "H -1.372 1.896 -1.868", "H -2.050 -0.222 -0.793", "H 2.074 0.007 -1.245", "H 0.556 -0.386 1.106", "H 3.508 -0.555 0.510", "H 3.983 -1.829 1.271", "H 0.741 -1.076 -1.267", "H -0.550 -2.802 -0.703", "H 0.472 -2.237 0.328", "H 1.788 -1.126 1.683"]}, "run_times": ["search by a learned potential (OrbMol-v2) plus a model of solvation, 2 runs (14 to 22 atoms): 355 to 967 s each on 16 vCPUs (AMD EPYC, Intel Xeon).", "convergence of saddles, with the descents to their ends, by B3LYP-D4 in C-PCM water, in PySCF, 5 runs (22 atoms): 263 to 709 s each on 8 vCPUs (AMD EPYC, Intel Xeon).", "relaxation of the lowest candidates by B3LYP-D4 in C-PCM water, in PySCF, 4 runs (22 atoms): 268 to 278 s each on 8 vCPUs (AMD EPYC).", "vibrations by B3LYP-D4 in C-PCM water, in PySCF, 8 runs (22 atoms): 405 to 828 s each on 16 vCPUs (AMD EPYC, Intel Xeon).", "def2-TZVPD single points in PySCF, in four functionals in SMD water, and in ωB97M-V also in C-PCM and a vacuum, 14 runs (3 to 22 atoms): 18 to 667 s each on 4 vCPUs (AMD EPYC).", "search by a learned potential (OrbMol-v2) plus a model of solvation, 4 runs (3 to 9 atoms): 10 to 60 s each on 4 vCPUs (AMD EPYC).", "relaxation of the lowest candidates by B3LYP-D4 in C-PCM water, in PySCF, 5 runs (3 to 14 atoms): 16 to 152 s each on 4 vCPUs (AMD EPYC).", "vibrations by B3LYP-D4 in C-PCM water, in PySCF, 5 runs (3 to 14 atoms): 7 to 247 s each on 4 vCPUs (AMD EPYC)."]}